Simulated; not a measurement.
{"formula": "CsDy(SeO4)2", "space_group": "P-3", "property": "refractive index and optical absorption", "method": {"name": "r²SCAN by independent particles, moved to HSE06's gap, without excitons, local fields, phonons or spin–orbit coupling", "program": "our DFT code", "known_error": "We have no test with 4f electrons held in the core, and in our tests on 54 other crystals with direct gaps over 1.2 eV, it missed the refractive index measured below the gap by 3% on average."}, "notes": ["The 4f electrons of Dy are held in the core, so every transition from or to them is missing, and the real crystal can absorb light below these onsets.", "The onsets share the error of HSE06's gap. In our tests on 19 crystals other than halides to which it gave over 6 eV, HSE06 missed the measured gap, mostly an edge of absorption, by 0.65 eV on average, and was usually too narrow.", "The remaining notes are on the crystal's structure and ground state.", "Dy is calculated as trivalent, with its 4f electrons held in the core, so their moment and levels are left out. Its PAW file is pslibrary's, regenerated with an added f projector that was set by agreement with VASP.", "The gap in r²SCAN is usually too narrow, but the 4f levels that are left out, above all Pr's and Tb's, can really lie inside a wide gap, and make the real one narrower still."], "values": {"refractive_index_at_long_wavelengths": 1.61, "electronic_permittivity": 2.6, "refractive_index_at_589_nm": 1.63, "refractive_index_at_589_nm_by_polarisation": {"across c": 1.62, "along c": 1.64}, "birefringence_at_long_wavelengths": 0.019, "birefringence_at_589_nm": 0.019, "abbe_number": 56, "onset_of_direct_absorption_at_1_per_μm_eV": 6.78, "onset_above_band_gap_eV": 0.54, "onset_of_direct_absorption_at_10_per_μm_eV": 7.3, "direct_absorption_at_589_nm_per_μm": 0, "efficiency_of_an_ideal_solar_cell_0.5_μm_thick_by_direct_absorption_percent": 0.0}, "structure": {"cell": {"a": 5.455, "c": 8.937}, "sites": [["Cs", "1a", 0, 0, 0], ["Dy", "1b", 0, 0, 0.5], ["Se", "2d", "1/3", "2/3", 0.2829], ["O", "2d", "1/3", "2/3", 0.1021], ["O", "6g", 0.0827, 0.3591, 0.3475]], "relaxed_in": "r²SCAN", "starting_structure": "a calculated one from the Alexandria database"}, "ground_state": {"method": "r²SCAN", "program": "our DFT code", "energy_above_hull_meV_per_atom": 0, "magnetic_order_without_4f_moments": "none"}, "notes_on_the_results": {"notes": ["Every transition is moved up by 1.27 eV, which makes the least direct gap 6.24 eV, as in HSE06. That is also its band gap.", "The transition across r²SCAN's least direct gap, at Γ, is weak: its Kane energy 2|p|²/m is 0.01 eV, as a mean over polarisations (0.02 across c and 0.00 along c). That is summed over the 2 transitions within about 0.03 eV of the lowest. The first transition at that point whose mean Kane energy is 1 eV or more lies 0.98 eV higher.", "Direct absorption that is under 1 per μm, but can still matter in a thick piece, begins at the least direct gap of 6.24 eV.", "The polarisations' onsets lie close together: their spread, from where one reaches 1 per μm to where all do, is 0.02 eV.", "Up to 13 eV, the mean ε₂, smoothed by 0.1 eV, has peaks of 2.5 at 8.0 eV, 2.5 at 8.9 eV, 3.6 at 10.1 eV and 2.8 at 11.8 eV."]}, "run_times": {"this_property": ["Our DFT code, HSE06 single point (12 atoms, 24 k-points): 44 s on 16 vCPUs (Intel Xeon).", "Our DFT code, r²SCAN single point with independent-particle optics (12 atoms, 81 k-points, 101 bands, k·p interpolation between the k-points): 48 s on 4 vCPUs (Intel Xeon).", "Our DFT code, r²SCAN single point with independent-particle optics (12 atoms, 81 k-points, 1 k-point for the optics, 32 empty bands): 17 s on 4 vCPUs (Intel Xeon).", "Together these used 16 vCPU-minutes."]}}